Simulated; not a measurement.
{"formula": "Y3MoO6", "space_group": "R-3", "property": "electronic permittivity and Born charges", "method": {"name": "HSE06 perturbation theory, with the ions held, on the structure from r²SCAN+U (U = 2.7 eV on Mo), in its magnetic order and averaged over that order's domains", "program": "dft", "known_error": "In our tests of HSE06 on 15 magnetic insulators, beside four in which it gave no value or didn't finish, the electronic permittivity was typically 6% from the measured one, and no crystal's mean error was much over 10%, except in two compounds of Eu, whose values were 20 and 51% too high, but no tested crystal had a moment on a 4d or 5d metal."}, "notes": ["The indices and the reflectance, at normal incidence, hold well below the gap and above the vibrations, and the polarisability is by Clausius and Mossotti's relation. A single permittivity is a mean over directions, and the single index and the reflectance follow from the mean electronic permittivity. The principal indices are listed lowest first, and the birefringence is their spread.", "Tensors have x along a and y in the plane of a and b, and a Born tensor is that of the atom at its site's listed position, with a row for each direction of the field. An element's sites are numbered in the structure's order.", "The structure's stability wasn't tested in HSE06.", "The remaining notes are on the crystal's structure and ground state.", "The gap in r²SCAN+U may be too narrow, but a U on Mo or W can also open a gap in a crystal that is really a metal.", "r²SCAN+U can choose the wrong magnetic order, or give one to a crystal that really has none."], "structure": {"cell": {"a": 9.478, "c": 10.968}, "sites": [["Y", "18f", 0.041, 0.2665, 0.2057], ["Mo", "3a", 0, 0, 0], ["Mo", "3b", 0, 0, 0.5], ["O", "18f", 0.0266, 0.2121, 0.4039], ["O", "18f", 0.0279, 0.1859, 0.8767]], "relaxed_in": "r²SCAN+U (U = 2.7 eV on Mo)", "starting_structure": "a calculated one from the Alexandria database"}, "values": {"electronic_permittivity": 3.91, "refractive_index": 1.98, "principal_refractive_indices": [1.965, 1.984, 1.984], "birefringence": 0.019, "reflectance_below_the_gap": 0.108, "electronic_polarisability_Å3_per_formula_unit": 16.7, "electronic_permittivity_tensor": [[3.94, 0, 0], [0, 3.94, 0], [0, 0, 3.86]], "born_charges_e": [{"site": "Y", "mean": 3.73, "tensor": [[3.84, 0.02, 0.03], [0.04, 3.75, 0.01], [-0.14, 0.02, 3.61]]}, {"site": "Mo1", "mean": 2.86, "tensor": [[2.51, 0, 0], [0, 2.51, 0], [0, 0, 3.56]]}, {"site": "Mo2", "mean": 3.01, "tensor": [[3.49, 0.13, 0], [-0.13, 3.49, 0], [0, 0, 2.04]]}, {"site": "O1", "mean": -2.35, "tensor": [[-1.98, 0.13, -0.12], [0.16, -2.44, 0.51], [-0.01, 0.47, -2.64]]}, {"site": "O2", "mean": -2.36, "tensor": [[-2.36, 0.22, -0.26], [0.2, -2.81, 0.5], [-0.25, 0.58, -1.9]]}]}, "ground_state": {"method": "r²SCAN+U", "program": "dft", "energy_above_hull_meV_per_atom": 0, "magnetic_order": "antiferromagnetic"}, "run_times": {"this_property": ["HSE06 single point (40 atoms, 8 k-points, spin-polarised): 20 min on 16 vCPUs (AMD EPYC).", "HSE06 DFPT permittivity and Born charges with their ground state (40 atoms, 8 k-points, spin-polarised): 30 min on 32 vCPUs (AMD EPYC).", "Together these used 21 vCPU-hours."]}}